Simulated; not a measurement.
{"molecule": "TaCl5(SMe2)", "what": "The cross section and rate for the ionisation of pentachloro(dimethyl sulfide)tantalum by electrons, with its polarisability, in the gas", "formula": "C2H6Cl5STa", "ligands": {"SMe2": "dimethyl sulfide"}, "about": "Each species is calculated as one molecule in vacuum, in its lowest form found. Molecules are chosen to fill series, and some have never been made.", "series": ["The ions of MCl5(SMe2), in the gas", "The ions of TaCl5L (L neutral), in the gas"], "method": {"structure": "The lowest form found of the neutral, a singlet, from starts that the learned potential OrbMol-v2 proposed. It was relaxed in ωB97X-D3(BJ), in PySCF.", "cross_section": "The binary-encounter-Bethe (BEB) model of Kim and Rudd (Phys. Rev. A 50, 3954), a formula with no fitted constant, on the binding and kinetic energies of Hartree–Fock orbitals from PySCF 2.15.1. Those are in def2-TZVP. The level with the largest share (95%) of the orbital that ωB97X-D3(BJ)'s ion lacks is moved to ωB97M-V's vertical ionisation energy, as is any that lies above that, and the others keep Hartree–Fock's energies, which are often too deep. The rates depend strongly on those levels, so they're rougher than the peak. It's the total over all the ions that a collision gives, but leaves out excitation followed by autoionisation. Orbitals of like energies are listed together. Atoms beyond Ne have that basis uncontracted, and SBKJC core potentials, after Huo and Kim (Chem. Phys. Lett. 319, 576). Ionisation from those cores is left out.", "on_G₀W₀'s_levels": "The same sum, on ωB97X-D3(BJ)'s orbitals in that basis, with their binding energies from PySCF's G₀W₀ (density-fitted, by analytic continuation), and with no level moved. Each estimates a band of the photoelectron spectrum, without spin–orbit coupling, though beyond about 20 eV a real band often breaks up into satellites. Levels that DFT puts deeper than 40 eV only keep DFT's energies, and are marked so. A level's make-up is Löwdin's, in the free atoms' orbitals.", "dipole_and_polarisability": "ωB97M-V without its VV10 term, in PySCF, with all electrons in x2c-TZVPPall and diffuse functions. The polarisability is the electronic part alone, from the dipole in small static fields."}, "checks_against_measurements": ["On 1 measured peak cross section of a transition metal's compound, BEB on Hartree–Fock's levels is off by 0.30 Å² (2.0%), but that is too few to judge. BEB on G₀W₀'s levels is off by 9.7%.", "The rates, and the cross sections away from the peak, aren't checked.", "On 23 measured first photoelectron bands of transition metals' compounds (mostly closed shells), G₀W₀ is off by a mean of 0.25 eV (2.6%) and at most 0.7 eV, which passes the limit of 5% that was set beforehand. Their deeper levels aren't checked.", "On 16 measured polarisabilities (of hydrides, halides, three metallocenes and OsO4), ωB97M-V is off by a mean of 0.31 Å³ (3.6%), which passes the limit of 6% that was set beforehand, as do its trends. It had no case like this one, so this counts as unchecked."], "vertical_ionisation_energy_eV": {"ωB97M-V": 10.06, "PBE0-D3(BJ)": 9.78, "r²SCAN-D4": 9.51, "B2GP-PLYP-D3(BJ)": 10.0}, "Hartree–Fock_orbitals_[binding_eV,kinetic_eV,electrons]": [[11.2, 23.8, 2, "moved to the ionisation energy"], [11.6, 26.0, 2], [12.3, 25.0, 10], [12.8, 24.0, 2], [13.9, 25.0, 4], [14.2, 22.4, 4], [14.6, 22.0, 4], [14.9, 28.0, 2], [15.4, 27.0, 4], [16.0, 22.6, 2], [16.5, 26.6, 2], [16.9, 25.6, 2], [17.6, 23.7, 2], [18.0, 22.4, 2], [23.4, 25.5, 2], [27.0, 34.1, 2], [29.4, 15.9, 8], [30.1, 16.2, 2], [30.8, 19.2, 2], [53.5, 46.8, 6], [92.6, 36.3, 2], [307.2, 435.9, 4]], "BEB_cross_section_Å²": {"12 eV": 0.344, "15 eV": 2.82, "20 eV": 9.42, "30 eV": 18.5, "50 eV": 25.9, "70 eV": 27.4, "100 eV": 26.5, "200 eV": 20.7, "500 eV": 12.0, "1000 eV": 7.21}, "its_peak": {"eV": 72, "Å²": 27.4}, "BEB_rate_coefficient_for_Maxwellian_electrons_m³_per_s": {"kT = 2 eV": {"value": 4.2e-16, "with_the_methods'_highest_and_lowest_ionisation_energies": [4.2e-16, 4.7e-16]}, "kT = 3 eV": {"value": 4.2e-15, "with_the_methods'_highest_and_lowest_ionisation_energies": [4.2e-15, 4.5e-15]}, "kT = 5 eV": {"value": 3.2e-14, "with_the_methods'_highest_and_lowest_ionisation_energies": [3.2e-14, 3.3e-14]}, "kT = 10 eV": {"value": 1.8e-13, "with_the_methods'_highest_and_lowest_ionisation_energies": [1.8e-13, 1.8e-13]}}, "on_G₀W₀'s_levels": {"G₀W₀_levels_[binding_eV,kinetic_eV,electrons,make-up]": [[10.3, 24.2, 2, "63% S 3p, 24% Cl 3p"], [10.6, 26.4, 2, "100% Cl 3p"], [11.3, 25.3, 10, "97% Cl 3p"], [11.8, 24.4, 2, "64% Cl 3p, 20% S 3p"], [12.6, 25.1, 4, "88% Cl 3p"], [13.0, 23.2, 4, "70% Cl 3p"], [13.4, 22.7, 4, "64% Cl 3p, 20% Ta 5d"], [13.9, 27.5, 4, "62% Cl 3p, 24% Ta 5d"], [13.9, 28.6, 2, "48% C 2p, 21% H 1s"], [14.5, 22.7, 2, "72% Cl 3p"], [15.3, 26.8, 2, "57% C 2p, 34% H 1s"], [15.7, 25.7, 2, "51% C 2p, 23% H 1s"], [16.4, 23.0, 4, "51% C 2p, 25% H 1s"], [20.8, 26.7, 2, "28% S 3s, 24% H 1s"], [23.7, 35.0, 2, "52% C 2s, 34% H 1s"], [24.4, 16.0, 6, "92% Cl 3s"], [25.0, 15.7, 4, "80% Cl 3s"], [26.3, 19.8, 2, "35% S 3s, 27% C 2s"], [48.1, 46.6, 6, "98% Ta 5p", "DFT's"], [82.7, 36.7, 2, "98% Ta 5s", "DFT's"], [281.1, 435.5, 4, "99% C 1s", "DFT's"]], "BEB_cross_section_Å²": {"12 eV": 0.828, "15 eV": 4.86, "20 eV": 12.8, "30 eV": 23.1, "50 eV": 30.9, "70 eV": 32.0, "100 eV": 30.6, "200 eV": 23.5, "500 eV": 13.4, "1000 eV": 8.05}, "its_peak": {"eV": 68, "Å²": 32.0}, "BEB_rate_coefficient_for_Maxwellian_electrons_m³_per_s": {"kT = 2 eV": 6.8e-16, "kT = 3 eV": 6.3e-15, "kT = 5 eV": 4.4e-14, "kT = 10 eV": 2.3e-13}, "agreement": "Its first level, at 10.35 eV, is 3% above ωB97M-V's vertical ionisation energy without its spin–orbit shift. Its peak is 17% above that on Hartree–Fock's levels, and its rate at kT = 3 eV is 50% above theirs."}, "in_ωB97M-V": {"dipole_moment_D": 4.78, "mean_polarisability_Å³": 24.4}, "atoms_in_ωB97X-D3(BJ)_Å": "Ta 0.000 0.000 0.000; Cl 1.614 -1.587 0.142; Cl 0.748 0.921 -2.015; Cl 1.124 1.678 1.151; Cl -1.142 -0.502 1.949; Cl -1.554 -1.266 -1.178; C -1.071 3.476 -0.448; S -1.898 1.899 -0.231; C -2.643 1.733 -1.854; H -0.290 3.396 -1.216; H -0.623 3.753 0.512; H -1.826 4.222 -0.733; H -3.279 2.611 -2.031; H -3.259 0.827 -1.848; H -1.865 1.651 -2.625", "run_times": ["ωB97X-D3(BJ) relaxations of a neutral species, with its vibrations, and its single points in four functionals and with spin–orbit coupling, and its ions at that structure, its Hartree–Fock orbitals and its dipole in small fields, in PySCF (15 atoms): 1,406 s on 16 vCPUs (Intel Xeon).", "ωB97X-D3(BJ) single points of a neutral and its cation, with the neutral's Hartree–Fock orbitals and G0W0 levels, in PySCF (15 atoms): 744 s on 16 vCPUs (AMD EPYC)."]}